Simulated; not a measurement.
{"material": "amorphous Hf₅₂Al₂₄Zr₂₄ oxide", "family": "amorphous high-κ oxides", "design": {"base": "Hf", "second": "Zr", "second_percent": 24, "third": "Al", "third_percent": 24, "fourth": null, "fourth_percent": 0, "nitrogen": 0}, "nominal_atomic_percent": {"Al": 8.33, "Hf": 18.06, "O": 65.28, "Zr": 8.33}, "method": "The learned potential PET-MAD-S 1.6 cooled 6 melts of about 100 atoms (starting temperature 4300 to 4500 K) at 95 to 99 K/ps, with its pressure corrected to DFT's, to 45% of their starting temperature, and then to 300 K in a few ps. r²SCAN+rVV10 then relaxed each glass's atoms and volume at 0 K. Springs kept the hot anions from pairing. So fast a quench leaves more disorder than a real glass has, and the composition may really crystallise or unmix. VASP then calculated the cells in r²SCAN+rVV10 at one k-point, without spin. A cell counts as relaxed if no force is over 0.15 eV/Å. A learned potential proposes how the ions follow a strain or a field, and directions in which it slides are pinned. That can leave one cell's modulus a fifth too high. The moduli are Voigt's averages, an upper bound. Neighbours are counted within 1.32 times the cation's usual distance to its three nearest anions, and their means are over the cations. The mean bond length averages each kind of bond's median. The formation energy is from the elements' crystals and molecules, whose runs had their own cutoff and k-meshes, with no correction. The electrons' responses are plain r²SCAN's. The spectrum is of independent electrons on a finer mesh, with the empty bands raised by HSE06's shift. Tauc's line is fitted where α is 30,000 to 200,000 per cm, and no gap is given where it ends well below the cells' lowest transitions. The index is at 633 nm, from ε∞ in a finite field, with that spectrum's dispersion.", "check_against_measurements": {"summary": "Against measurements on dense films and bulk glasses of oxides and oxynitrides, this method's mean error, and its root-mean-square error in a change, were: density 1% low and 5% (45 cases); Young's modulus 18% low and 21% (29 cases); index 1% high and 3% (34 cases); dielectric constant κ 3% low and 37% (76 cases); Tauc gap 13% low and 23% (31 cases, and 1 with no value). Over amorphous materials of all sorts, they were 1% high and 2% for 50 bond lengths, and 1% high and 13% for 53 coordination numbers. No formation energy or thermal conductivity was compared.", "properties": {"density": {"bar": "met", "least_change_taken_as_resolved": "12%"}, "Young's modulus": {"bar": "missed, with an error in a change of 21% (23% among films), against a bar of 11% and 64% for predicting no change", "least_change_taken_as_resolved": "26%"}, "refractive index": {"bar": "missed, with an error in a change of 4.1% among films, against a bar of 3.5% and 19% for predicting no change", "least_change_taken_as_resolved": "7%"}, "dielectric constant κ": {"bar": "missed, with an error in a change of 37% (45% among films), against a bar of 15% and 90% for predicting no change", "least_change_taken_as_resolved": "57%"}, "Tauc gap": {"bar": "missed, with an error in a change of 23%, against a bar of 9% and 39% for predicting no change", "least_change_taken_as_resolved": "26%"}, "mean bond length": {"bar": "missed, with an error in a change of 2.7% among films, against a bar of 2% and 22% for predicting no change", "least_change_taken_as_resolved": "4%"}, "mean coordination number": {"bar": "missed, with an error in a change of 13% (15% among films), against a bar of 10% and 69% for predicting no change", "least_change_taken_as_resolved": "17%"}}}, "density_g_per_cm3": {"mean": 7.25, "standard_error": 0.083, "cells": 6}, "youngs_modulus_gpa": {"mean": 152.301, "standard_error": 8.569, "cells": 6}, "refractive_index": {"mean": 2.045, "standard_error": 0.011, "cells": 4}, "static_dielectric_constant": {"mean": 18.145, "standard_error": 0.685, "cells": 4}, "tauc_gap_ev": {"mean": 5.327, "standard_error": 0.065, "cells": 4}, "mean_coordination": {"mean": 6.024, "standard_error": 0.051, "cells": 6}, "mean_bond_length_angstrom": {"mean": 2.06, "standard_error": 0.002, "cells": 6}, "formation_energy_ev_per_atom": {"mean": -3.584, "standard_error": 0.008, "cells": 6}, "reuss_lower_bound_on_youngs_modulus_gpa": 142.173, "neighbours": {"Al": {"O": {"number": 4.76, "median_distance_angstrom": 1.821}}, "Hf": {"O": {"number": 6.426, "median_distance_angstrom": 2.112}}, "O": {"Al": {"number": 0.609, "median_distance_angstrom": 1.821}, "Hf": {"number": 1.775, "median_distance_angstrom": 2.112}, "Zr": {"number": 0.821, "median_distance_angstrom": 2.127}}, "Zr": {"O": {"number": 6.42, "median_distance_angstrom": 2.127}}}, "spectrum": {"note": "Near and below the gap it includes the defect states that so fast a quench leaves.", "photon_energy_ev": [4.3, 4.8, 5.3, 5.8, 6.3, 6.8, 7.3, 7.8, 8.3], "epsilon_2": [0.0, 0.0, 0.035, 0.302, 1.062, 2.28, 3.602, 4.487, 4.875]}, "notes_on_the_results": {"remarks": ["HSE06's highest filled and lowest empty levels at Γ, which may be a defect's, lie 5.17, 4.95, 5.00, 5.13 eV apart in the cells. It puts the six levels on each side of the gap 1.15 eV further apart, on average, than r²SCAN does.", "Tauc's line is fitted to the cells' mean r²SCAN spectrum of independent electrons, raised by that much, where α is 30,000 to 200,000 cm⁻¹. α first reaches 10,000 cm⁻¹ at 5.45 eV and 100,000 cm⁻¹ at 6.20 eV.", "The cells' own indices are 2.074, 2.030, 2.050, 2.028, and those cells' mean density is 7.312 g/cm³."]}, "run_times": ["melt and quench on the learned potential PET-MAD-S 1.6 (with VASP's single points, to correct its pressure), 6 runs (98 to 103 atoms): 6,164 to 8,013 s each on 4 vCPUs (AMD EPYC).", "r²SCAN+rVV10 relaxation in VASP, 6 runs (98 to 103 atoms): 296 to 841 s each on 16 vCPUs (AMD EPYC, Intel Xeon).", "r²SCAN response to a field in VASP, 4 runs (98 to 101 atoms): 736 to 2,534 s each on 16 vCPUs (AMD EPYC, Intel Xeon).", "r²SCAN+rVV10 force constants in VASP, 4 runs (98 to 101 atoms): 686 to 895 s each on 16 vCPUs (AMD EPYC).", "r²SCAN+rVV10 elastic constants in VASP, 6 runs (98 to 103 atoms): 698 to 1,223 s each on 16 vCPUs (AMD EPYC, Intel Xeon).", "HSE06 levels in VASP, 4 runs (98 to 101 atoms): 194 to 295 s each on 16 vCPUs (AMD EPYC, Intel Xeon).", "r²SCAN optical spectrum in VASP, 4 runs (98 to 101 atoms): 548 to 759 s each on 16 vCPUs (AMD EPYC)."]}